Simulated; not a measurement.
{"formula": "K3CaCe2S6", "space_group": "C2/m", "property": "magnetic ground state among collinear orders", "method": {"name": "r²SCAN+rVV10", "program": "dft", "known_error": "On compounds of Ce, Yb and the actinides in our tests, it told rightly whether a magnet has a net moment or is an antiferromagnet in 29 of 41, and gave moments to 30 of 43 that have no magnetic order. Its competing phases and elements may have used any of our builds. Put on one zero, their energies agreed within 0.13 meV per atom in nine of ten, but about one magnetic run in fifty ended in another state."}, "notes": ["The moments are spins alone, and a site's is that within a sphere whose radius is about 0.4 of its atom's shortest bond.", "r²SCAN leaves the 4f electron of trivalent Ce at the Fermi level, which can make an insulator a metal. A partly filled 4f shell has several states in r²SCAN, and a calculation can end in one that is up to 0.1 eV per atom above the lowest.", "r²SCAN+rVV10 can give a metal moments that are too large, or that the real one lacks, and can choose the wrong order.", "The moment on Ce is the spin alone, without the orbital moment, which opposes the spin and is usually larger."], "caution": "Some of these results are doubtful; see the notes after them.", "structure": {"cell": {"a": 7.174, "b": 12.417, "c": 7.617, "beta": 108.27}, "sites": [["K", "2a", 0, 0, 0], ["K", "4g", 0, 0.3364, 0], ["Ca", "2d", 0, 0.5, 0.5], ["Ce", "4h", 0, 0.1671, 0.5], ["S", "4i", 0.2277, 0, 0.706], ["S", "8j", 0.2395, 0.3292, 0.7067]], "relaxed_in": "r²SCAN+rVV10", "starting_structure": "a calculated one from the Alexandria database"}, "values": {"magnetic_order": "antiferromagnetic", "kind_of_order_is_decided_in_this_method": false, "net_moment_μB_per_formula_unit": 0.0, "site_moments_μB": {"Ce": [0.56, -0.56]}, "list_of_orders": [{"order": "the ground state's order (spins opposed in 1/3 of the Ce–Ce pairs at 4.14 Å and half at 7.62 Å)", "energy_meV_per_magnetic_atom": -65}, {"order": "spins opposed in 2/3 of the Ce–Ce pairs at 4.14 Å and half at 7.62 Å", "energy_meV_per_magnetic_atom": -64}, {"order": "spins opposed in 2/3 of the Ce–Ce pairs at 4.14 Å and none at 7.62 Å", "energy_meV_per_magnetic_atom": -64}, {"order": "spins opposed in 2/3 of the Ce–Ce pairs at 4.14 Å and all at 7.62 Å", "energy_meV_per_magnetic_atom": -63}, {"order": "spins opposed in all of the Ce–Ce pairs at 4.14 Å and all at 7.62 Å", "energy_meV_per_magnetic_atom": -63}, {"order": "parallel spins", "energy_meV_per_magnetic_atom": 0}]}, "ground_state": {"method": "r²SCAN+rVV10", "program": "dft", "energy_above_hull_meV_per_atom": 0}, "notes_on_the_results": {"notes": ["By their coarse meshes of k-points, the list's energies can be several meV off.", "The magnetic order is undecided, since the states that were compared may fill their orbitals differently. The values are for the one that ends lowest. Spins are opposed in 1/3 of the Ce–Ce pairs at 4.14 Å. The spins form (1 1 −1) layers 1.8 to 3.6 Å apart, two up and two down.", "This is the lowest state found from 11 collinear starts. The list's distances and energies, per Ce, are from rougher runs with fewer k-points, on the structure relaxed from parallel spins. With the full k-points, and relaxed only where that promised a gain, this state lies 65 meV per Ce below parallel spins. Relaxing this order promised next to no gain, so its structure is the one to which the parallel start relaxed. The list leaves out further states, from −63 up.", "In our runs on such 4f spins, the parallel order and the best opposed one mostly lie within a few meV, so a difference this large probably comes from another filling of the 4f orbitals. So the order is in doubt.", "The ground state's Fermi level lies less than 0.1 eV above a gap of about 1.3 eV, with 2 electrons between them for every 24 atoms, and less than 0.1 eV below a gap of about 0.6 eV, with 2 holes between them for every 24 atoms."]}}